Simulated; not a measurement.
{"formula": "EuGe", "space_group": "Cmcm", "property": "Mössbauer parameters", "of": {"nucleus": "151Eu"}, "method": {"name": "r²SCAN", "program": "dft", "known_error": "In our tests its isomer shifts missed 26 measured ones by 1.3 mm/s on average, of a range of 14."}, "notes": ["The parameters are for atoms at rest. Velocities are for the γ ray of 21.54 keV. The coupling is eQVzz, for the ground level's tabulated quadrupole moment Q of +903 mb (Stone, IAEA, INDC(NDS)-0833, 2021).", "The isomer shift is against EuF₃, from the density at the nucleus by a straight line that is fitted to the measured shifts of 26 sites. It spreads the shifts of Eu(II) about half as widely again as they are measured. For Eu(III) it has held only in oxides and a fluoride. Beside Cl and Br, r²SCAN left that ion partly divalent, and its shift 4 mm/s too low. We haven't compared this nucleus's calculated couplings with measured ones.", "Spin–orbit coupling is left out, which can move the gradients at and beside Eu. In our tests it moved some heavy elements' by next to nothing, and Bi's in Bi₂Se₃ by over half.", "The gradients are those of the magnetic state, whose order, uneven filling of the orbitals or slight distortion can give a site a gradient or an asymmetry that the structure's symmetry forbids.", "In a metal, Eu that is really trivalent or of intermediate valence can come out too nearly divalent, with a shift that is several mm/s too low.", "The remaining notes are on the crystal's structure and ground state.", "r²SCAN puts Eu's filled 4f levels too high, which narrows the gap of a compound of divalent Eu or closes it, and its volume can be 5% too small.", "r²SCAN can choose the wrong magnetic order in a metal."], "values": {"sites": {"Eu": {"isomer_shift_mm_per_s": -8.3, "quadrupole_coupling_mm_per_s": -4.32, "Vzz_1e21_V_per_m2": -3.44, "asymmetry": 0.3, "Vzz_axis": "along c"}}}, "structure": {"cell": {"a": 4.619, "b": 11.157, "c": 4.059}, "sites": [["Eu", "4c", 0, 0.1396, 0.25], ["Ge", "4c", 0, 0.4275, 0.25]], "relaxed_in": "r²SCAN", "starting_structure": "a calculated one from the Materials Project"}, "ground_state": {"method": "r²SCAN", "program": "dft", "energy_above_hull_meV_per_atom": 0, "magnetic_order": "ferromagnetic"}, "notes_on_the_results": {"notes": ["No hyperfine field is given, since in our tests at Eu and Gd its contact part was 3 to 8 times the whole measured field."]}, "run_times": {"this_property": ["r²SCAN single point with electric field gradients, 2 runs (4 atoms, spin-polarised): 59 s (3,960 k-points) and 2.4 min (9,600 k-points) on 16 vCPUs (AMD EPYC)."]}}